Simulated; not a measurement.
{"material": "amorphous Hf₀.₈Ca₀.₂O₁.₈ on GaN", "family": "amorphous insulators on GaN and silicon carbide", "design": {"channel": "GaN", "host": "Hf", "guest": "Ca", "share": 0.2, "nitrogen": 0}, "what": "one cell of amorphous Hf₀.₈Ca₀.₂O₁.₈", "formula": "Ca7Hf28O63", "method": "Quenched from the melt with the learned potential PET-MAD, which also gave the vibrations, and relaxed with its cell in r²SCAN (our DFT code). The gap with vibrations is from one snapshot, so its difference from the gap at rest is noisy. A gap is at Γ. It passes over one filled level for every 20 anions, and up to as many empty ones that are spread over fewer than ten atoms. The optical permittivity is from r²SCAN in VASP.", "check_against_measurements": {"summary": "Barriers for holes were compared with 18 photoemission values from three groups, mostly of simple oxides on GaN. A change of insulator within one group's values was 0.63 eV off, against 1.03 eV for predicting no change, but among the metal oxides alone it was hardly better than predicting no change. Barriers for electrons failed the same check (1.6 eV off, no better than no change), and oxynitrides, the interface's own dipole and the other properties are unchecked.", "properties": {"barrier for holes": {"bar": "missed, with an error in a change of 0.63 eV, where 0.5 was allowed and predicting no change gives 1.03", "least_change_taken_as_resolved": "0.65 eV"}}, "failed": {"barrier for electrons": "an error in a change of 1.63 eV, against a bar of 0.50 and 1.60 for predicting no change"}}, "caveats": ["The hybrid's gaps of these glasses can miss those of real films by about 2 eV either way. Silica's is 9.9 eV against a measured 8.9 (Afanas'ev and Stesmans, 2000), and MgO's barriers on GaN are 2.3 eV for holes and 0.1 for electrons, against a measured 1.2 and 2.8 (Supardan and colleagues, 2019)."], "caution": "Some of these results are doubtful; see the notes after them.", "quench_ps": 14.4, "partly_crystallised": false, "density_g_cm3": 7.983, "optical_permittivity_zz": 3.935, "gap_ev": {"r2scan": 4.669, "hse06": 5.747, "dielectric_dependent_pbe0": 6.544, "dielectric_dependent_pbe0_with_vibrations": 6.178}, "cations": {"Ca": {"anions_around": 6.143, "median_bond_angstrom": 2.385}, "Hf": {"anions_around": 6.286, "median_bond_angstrom": 2.096}}, "largest_force_left_ev_angstrom": 0.036, "structure_from_learned_potential": {"lattice_angstrom": [[10.939, 0.0, 0.0], [0.0, 10.939, 0.0], [0.0, 0.0, 10.939]], "sites_fractional": [["O", 0.6269, 0.9397, 0.6972], ["Hf", 0.9728, 0.6991, 0.7422], ["O", 0.6011, 0.1957, 0.8308], ["O", 0.4643, 0.507, 0.1125], ["Hf", 0.4121, 0.9118, 0.2945], ["Hf", 0.1308, 0.8644, 0.5033], ["O", 0.439, 0.2754, 0.1589], ["Hf", 0.1675, 0.4569, 0.6378], ["O", 0.6726, 0.5098, 0.2617], ["O", 0.802, 0.8568, 0.0208], ["Hf", 0.9784, 0.0516, 0.2319], ["O", 0.9692, 0.5305, 0.6098], ["O", 0.1342, 0.4299, 0.9583], ["O", 0.5709, 0.0139, 0.2858], ["O", 0.2179, 0.5909, 0.1064], ["Hf", 0.8171, 0.6718, 0.9772], ["Hf", 0.8942, 0.3997, 0.7342], ["Hf", 0.8346, 0.2551, 0.455], ["O", 0.3656, 0.767, 0.1869], ["Hf", 0.9627, 0.6069, 0.4337], ["O", 0.1312, 0.0215, 0.6119], ["O", 0.8181, 0.9646, 0.2592], ["Hf", 0.5216, 0.4066, 0.2649], ["Ca", 0.2024, 0.1696, 0.5016], ["O", 0.2346, 0.377, 0.2302], ["O", 0.4737, 0.3343, 0.436], ["O", 0.532, 0.8147, 0.4183], ["O", 0.8116, 0.7013, 0.3895], ["O", 0.7842, 0.2858, 0.6368], ["Hf", 0.4214, 0.2492, 0.7441], ["O", 0.0042, 0.6927, 0.9874], ["O", 0.39, 0.3355, 0.9025], ["Ca", 0.2542, 0.5858, 0.3129], ["O", 0.1478, 0.4439, 0.4577], ["O", 0.6265, 0.5818, 0.5349], ["O", 0.3464, 0.0788, 0.7856], ["O", 0.0205, 0.9574, 0.386], ["O", 0.1275, 0.1668, 0.2886], ["O", 0.8468, 0.5446, 0.1019], ["Hf", 0.3009, 0.4164, 0.047], ["Hf", 0.0499, 0.2603, 0.9514], ["Hf", 0.4792, 0.6896, 0.0625], ["Ca", 0.8287, 0.8996, 0.457], ["O", 0.8929, 0.2189, 0.2775], ["O", 0.287, 0.3115, 0.6377], ["O", 0.0416, 0.9476, 0.0941], ["Hf", 0.3104, 0.6924, 0.7774], ["O", 0.635, 0.6422, 0.9422], ["Hf", 0.6823, 0.9249, 0.1526], ["Hf", 0.9383, 0.9684, 0.9348], ["O", 0.121, 0.6998, 0.4198], ["O", 0.8031, 0.7675, 0.8001], ["O", 0.8081, 0.0625, 0.8266], ["O", 0.0628, 0.3411, 0.7522], ["O", 0.3841, 0.6037, 0.9208], ["O", 0.2136, 0.2265, 0.0406], ["O", 0.6369, 0.0656, 0.0487], ["Hf", 0.1916, 0.9742, 0.7765], ["Ca", 0.187, 0.8047, 0.0688], ["O", 0.9654, 0.776, 0.5765], ["O", 0.4576, 0.5559, 0.3639], ["O", 0.3343, 0.0062, 0.1459], ["Ca", 0.5643, 0.4473, 0.9085], ["O", 0.9869, 0.3557, 0.1256], ["O", 0.6882, 0.3347, 0.0655], ["O", 0.5319, 0.854, 0.9706], ["O", 0.2504, 0.828, 0.6558], ["Ca", 0.4449, 0.8934, 0.5899], ["Hf", 0.6884, 0.1114, 0.6864], ["O", 0.3274, 0.5604, 0.6259], ["O", 0.8704, 0.3091, 0.8905], ["O", 0.2923, 0.8998, 0.4252], ["O", 0.7337, 0.0955, 0.4968], ["O", 0.3747, 0.1162, 0.3687], ["Hf", 0.6274, 0.663, 0.3714], ["O", 0.0332, 0.8649, 0.813], ["Hf", 0.4797, 0.4831, 0.554], ["O", 0.0381, 0.5424, 0.2685], ["Hf", 0.0442, 0.5375, 0.0818], ["O", 0.5185, 0.1418, 0.5969], ["O", 0.8797, 0.4275, 0.3821], ["O", 0.6693, 0.28, 0.3266], ["O", 0.1398, 0.6115, 0.756], ["O", 0.009, 0.2501, 0.4848], ["Hf", 0.8022, 0.3881, 0.1981], ["Hf", 0.6214, 0.8014, 0.8181], ["Hf", 0.2919, 0.1767, 0.2023], ["Hf", 0.0607, 0.3479, 0.3165], ["O", 0.5315, 0.397, 0.7037], ["Ca", 0.4414, 0.04, 0.97], ["O", 0.4858, 0.7364, 0.7221], ["O", 0.0771, 0.0914, 0.8735], ["O", 0.2765, 0.8431, 0.8901], ["O", 0.6144, 0.7543, 0.1877], ["Hf", 0.5511, 0.1587, 0.4121], ["O", 0.9047, 0.1284, 0.0445], ["Hf", 0.7403, 0.1879, 0.965], ["O", 0.8718, 0.554, 0.8318]]}, "structure_after_r2scan": {"lattice_angstrom": [[10.968, 0.034, -0.135], [0.034, 10.924, -0.214], [-0.135, -0.214, 10.92]], "sites_fractional": [["O", 0.6207, 0.9464, 0.7131], ["Hf", 0.9715, 0.6962, 0.7378], ["O", 0.6083, 0.2082, 0.8261], ["O", 0.4674, 0.5027, 0.1082], ["Hf", 0.4104, 0.9137, 0.2994], ["Hf", 0.1298, 0.864, 0.501], ["O", 0.4348, 0.276, 0.1578], ["Hf", 0.167, 0.4552, 0.6398], ["O", 0.6736, 0.5119, 0.2631], ["O", 0.7953, 0.8576, 0.0119], ["Hf", 0.9759, 0.0492, 0.228], ["O", 0.9673, 0.53, 0.6129], ["O", 0.1327, 0.4225, 0.9624], ["O", 0.5695, 0.0128, 0.2828], ["O", 0.2199, 0.5832, 0.1126], ["Hf", 0.8205, 0.6692, 0.9767], ["Hf", 0.8983, 0.3965, 0.7372], ["Hf", 0.8362, 0.2563, 0.4527], ["O", 0.3683, 0.7663, 0.1886], ["Hf", 0.9644, 0.6057, 0.4371], ["O", 0.1158, 0.0205, 0.6148], ["O", 0.8163, 0.9647, 0.2498], ["Hf", 0.5258, 0.4054, 0.2646], ["Ca", 0.1967, 0.154, 0.4986], ["O", 0.2339, 0.373, 0.2363], ["O", 0.4797, 0.3378, 0.4361], ["O", 0.5297, 0.8208, 0.4231], ["O", 0.8107, 0.6991, 0.392], ["O", 0.7861, 0.2862, 0.6345], ["Hf", 0.4199, 0.2498, 0.7379], ["O", 0.0053, 0.6938, 1.0], ["O", 0.3873, 0.3376, 0.8986], ["Ca", 0.2534, 0.5823, 0.3183], ["O", 0.14, 0.4537, 0.4599], ["O", 0.628, 0.5878, 0.5386], ["O", 0.3452, 0.0797, 0.7753], ["O", 0.0202, 0.9586, 0.3826], ["O", 0.128, 0.1635, 0.2854], ["O", 0.8463, 0.5419, 0.0978], ["Hf", 0.3012, 0.4073, 0.0509], ["Hf", 0.0465, 0.2557, 0.9568], ["Hf", 0.4838, 0.6862, 0.0665], ["Ca", 0.8319, 0.9016, 0.446], ["O", 0.8933, 0.219, 0.2748], ["O", 0.2839, 0.3072, 0.631], ["O", 0.0417, 0.9438, 0.0908], ["Hf", 0.3123, 0.699, 0.7746], ["O", 0.6372, 0.64, 0.9411], ["Hf", 0.6738, 0.9254, 0.1445], ["Hf", 0.9365, 0.9631, 0.9321], ["O", 0.1199, 0.7011, 0.4146], ["O", 0.8039, 0.7644, 0.7964], ["O", 0.8104, 0.0621, 0.8236], ["O", 0.0656, 0.3398, 0.7492], ["O", 0.3797, 0.6206, 0.9235], ["O", 0.2171, 0.2206, 0.0386], ["O", 0.6326, 0.0688, 0.0421], ["Hf", 0.1873, 0.9777, 0.7756], ["Ca", 0.1915, 0.8022, 0.0632], ["O", 0.968, 0.7731, 0.5735], ["O", 0.4598, 0.5571, 0.3631], ["O", 0.3331, 0.0027, 0.1462], ["Ca", 0.5687, 0.4403, 0.9112], ["O", 0.9881, 0.3529, 0.1267], ["O", 0.6881, 0.3327, 0.069], ["O", 0.5363, 0.8532, 0.9827], ["O", 0.2495, 0.8306, 0.6528], ["Ca", 0.4437, 0.9042, 0.5988], ["Hf", 0.6909, 0.1129, 0.6854], ["O", 0.327, 0.5597, 0.6261], ["O", 0.8715, 0.3078, 0.8905], ["O", 0.2879, 0.9131, 0.4284], ["O", 0.7349, 0.0949, 0.4948], ["O", 0.3778, 0.1187, 0.3675], ["Hf", 0.6271, 0.6664, 0.3752], ["O", 0.0371, 0.859, 0.8145], ["Hf", 0.4833, 0.4885, 0.5551], ["O", 0.0336, 0.5388, 0.2689], ["Hf", 0.0458, 0.5361, 0.0843], ["O", 0.52, 0.1404, 0.5947], ["O", 0.8794, 0.428, 0.3843], ["O", 0.6709, 0.2799, 0.3277], ["O", 0.1425, 0.6145, 0.758], ["O", 0.0116, 0.2519, 0.4828], ["Hf", 0.8057, 0.3942, 0.1984], ["Hf", 0.6245, 0.804, 0.8249], ["Hf", 0.2919, 0.1745, 0.2041], ["Hf", 0.0618, 0.3458, 0.3169], ["O", 0.5264, 0.3997, 0.7029], ["Ca", 0.4294, 0.0313, 0.967], ["O", 0.4862, 0.742, 0.725], ["O", 0.0719, 0.0879, 0.8747], ["O", 0.2816, 0.8575, 0.8895], ["O", 0.6191, 0.7551, 0.1938], ["Hf", 0.555, 0.1601, 0.4115], ["O", 0.9052, 0.126, 0.044], ["Hf", 0.7397, 0.1853, 0.9655], ["O", 0.8786, 0.554, 0.8345]]}, "notes_on_the_results": {"known_limit": "Against 12 measured cases on GaN and SiC, ten of this method's conduction edges were within about 0.8 eV, as often high as low. MgO's was about 3 eV too low, and that of an oxide of Al and Ti 1.5 eV too high. So a change in the barrier for electrons between insulators was no better than predicting none. "}, "run_times": ["r²SCAN and HSE06 on the channel's crystal in our DFT code (4 atoms): 11 s on 16 vCPUs (Intel Xeon).", "melt, quench and vibrations of the glass with PET-MAD, 6 runs (98 atoms): 2,226 to 2,984 s each on 4 vCPUs (AMD EPYC).", "r²SCAN relaxation of the glass in our DFT code, 6 runs (98 atoms): 132 to 1,008 s each on 16 vCPUs (AMD EPYC, Intel Xeon).", "levels of the glass in our DFT code, once with HSE06 and twice with dielectric-dependent PBE0, 6 runs (98 atoms): 414 to 530 s each on 16 vCPUs (AMD EPYC).", "melt and quench of the insulator on the channel with PET-MAD, 10 runs (289 atoms): 1,021 to 2,024 s each on 16 vCPUs (AMD EPYC, Intel Xeon).", "r²SCAN relaxation of the stack in our DFT code, 10 runs (379 atoms): 470 to 674 s each on 16 vCPUs (AMD EPYC, Intel Xeon)."]}